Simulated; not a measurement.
{"formula": "Rb2La2PaS6", "space_group": "C2/m", "property": "refractive index and optical absorption", "method": {"name": "r²SCAN+rVV10 by independent particles, moved to HSE06's gap, without excitons, local fields, phonons or spin–orbit coupling", "program": "dft", "known_error": "We have no test on magnets, and in our tests on 54 other crystals with direct gaps over 1.2 eV, it missed the refractive index measured below the gap by 3% on average."}, "notes": ["Spin–orbit coupling, which is left out, splits a partly filled f shell, and may change the gap and this spectrum markedly.", "The onsets share the error of HSE06's gap. We have no test on such magnets, and in our tests on four magnetic dioxides of actinides HSE06 missed the measured gap by 0.3 eV on average.", "Coordinates of k are in the reciprocal axes of the conventional cell.", "The remaining notes are on the crystal's structure and ground state.", "Few compounds of Pa have been made, so a missing competing phase is likelier than usual.", "A partly filled 5f shell has several states in r²SCAN, and a calculation can end in one that is up to 0.1 eV per atom above the lowest, with another gap and another ranking of the magnetic orders.", "r²SCAN puts the filled 5f levels of protactinium too high and the empty ones too low, so the real gap may be much wider than r²SCAN's.", "With spin–orbit coupling a gap in r²SCAN+rVV10 is usually too narrow, so it needn't be nearer the real one than the gap without.", "r²SCAN+rVV10 can choose the wrong magnetic order, or give one to a crystal that really has none."], "caution": "Some of these results are doubtful; see the notes after them.", "structure": {"cell": {"a": 7.33, "b": 12.583, "c": 8.069, "beta": 107.76}, "sites": [["Rb", "4g", 0, 0.17, 0], ["La", "4h", 0, 0.3345, 0.5], ["Pa", "2c", 0, 0, 0.5], ["S", "4i", 0.2489, 0, 0.3069], ["S", "8j", 0.2228, 0.1606, 0.6924]], "relaxed_in": "r²SCAN+rVV10", "starting_structure": "a calculated one from the Alexandria database"}, "values": {"refractive_index_at_long_wavelengths": 2.08, "electronic_permittivity": 4.32, "refractive_index_at_589_nm": 2.48, "refractive_index_at_589_nm_by_polarisation": {"perpendicular to the ab plane": 2.06, "along a": 2.67, "along b": 2.66}, "birefringence_at_long_wavelengths": 0.178, "birefringence_at_589_nm": 0.614, "abbe_number": null, "onset_of_direct_absorption_at_1_per_μm_eV": 2.06, "onset_above_band_gap_eV": 0.02, "onset_of_direct_absorption_at_10_per_μm_eV": 2.16, "direct_absorption_at_589_nm_per_μm": 4.1, "efficiency_of_an_ideal_solar_cell_0.5_μm_thick_by_direct_absorption_percent": 17.4}, "ground_state": {"method": "r²SCAN+rVV10", "program": "dft", "energy_above_hull_meV_per_atom": 42, "magnetic_order": "ferromagnetic", "kind_of_order_is_decided_in_this_method": false}, "notes_on_the_results": {"notes": ["Every transition is moved up by 1.25 eV, which makes the least direct gap 2.05 eV, as in HSE06. That is also its band gap, to within 0.02 eV.", "The transition across r²SCAN+rVV10's least direct gap, at the zone-boundary point k = (0, 1, 0), is weak: its Kane energy 2|p|²/m is 0.04 eV, as a mean over polarisations. The first transition at that point whose mean Kane energy is 1 eV or more lies 2.60 eV higher.", "Some polarisation reaches 1 per μm at 2.05 eV, and at 2.13 eV all of them do, a spread of 0.08 eV. The first polarisation lies at 9° from a and the last perpendicular to the ab plane, 79° apart.", "Up to 9 eV, the mean ε₂, smoothed by 0.1 eV, has peaks of 1.1 at 2.2 eV, 5.3 at 5.0 eV and 6.0 at 7.9 eV.", "Light of 589 nm lies above the direct gap, so the index there is the real part of a complex one, which we haven't tested and which can change fast with the wavelength. The mean index doesn't rise from 656 nm to 486, where it is 2.21 and 2.11, so it has no Abbe number.", "Sunlight (AM1.5G) offers 13.7 mA/cm² above the band gap of 2.04 eV, of which a film 500 nm thick on a mirror, with no reflection at its front, absorbs 10.9. With only the radiative loss of a perfect absorber with that gap, a film's efficiency would be 17.4%. That is as uncertain as the absorption near the edge.", "The shift exceeds the gap that it corrects, so the strength of the absorption near the edge is uncertain. Where that absorption is strong, the index is uncertain too, even at long wavelengths. In a magnet one shift for all transitions is crude, and those within an ion's own shell, which colour many such crystals, are missing. With Pa, spin–orbit coupling could lower the edge by anything from almost nothing to about 1.2 eV, and no value from this spectrum is corrected for that. If p, d or f levels of Pa form a band edge, spin–orbit coupling mixes them, which can brighten a weak or forbidden transition, though not one that parity forbids, and can shrink the spread between polarisations. r²SCAN+rVV10 misplaces the f levels of La and Pa, so the transitions from or to them are unreliable.", "The remaining notes are on the crystal's structure and ground state.", "The ground state's moments on protactinium are the spins alone, without the orbital moments that spin–orbit coupling brings. The real moments on protactinium, and their order, may be quite different, or they may vanish.", "The magnetic order is undecided, since the lowest states are too close to rank with confidence."]}, "run_times": {"this_property": ["HSE06 single point with band energies, 2 runs (11 atoms, 3×3×3 k-mesh, bands at 7 k-points, spin-polarised): 4.3 to 4.5 min each on 16 vCPUs (Intel Xeon).", "PBEsol+U single point, 2 runs (11 atoms, 8 k-points, spin-polarised): 14 s to 2.0 min each on 4 vCPUs (Intel Xeon).", "PBEsol+U search for the lowest filling of the orbitals (11 atoms, 8 k-points, spin-polarised, light settings): 65 s on 4 vCPUs (Intel Xeon).", "r²SCAN+rVV10 single point with independent-particle optics, 2 runs (11 atoms, 108 k-points, spin-polarised): 64 s (1 k-point for the optics, 55 empty bands) and 9.8 min (98 empty bands, k·p interpolation between the k-points) on 16 vCPUs (Intel Xeon).", "Together these used 5.5 vCPU-hours."]}}